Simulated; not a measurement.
{"formula": "AuScSnS3", "space_group": "Cmcm", "property": "refractive index and optical absorption", "method": {"name": "r²SCAN by independent particles, moved to HSE06's gap, without excitons, local fields, phonons or spin–orbit coupling", "program": "dft", "known_error": "In our tests on 54 crystals with direct gaps over 1.2 eV, it missed the refractive index measured below the gap by 3% on average, while Abbe numbers were about a quarter too high, and absorption near the edge was often only half the measured."}, "notes": ["The onsets share the error of HSE06's gap. In our tests on 150 semiconductors to which it gave 1 to 4 eV, HSE06 missed the measured gap by 0.3 eV on average, and was up to about 1 eV too narrow in ionic ones.", "Coordinates of k are in the reciprocal axes of the conventional cell."], "caution": "Some of these results are doubtful; see the notes after them.", "structure": {"cell": {"a": 3.824, "b": 14.033, "c": 10.024}, "sites": [["Au", "4c", 0, 0.3418, 0.25], ["Sc", "4a", 0, 0, 0], ["Sn", "4c", 0, 0.6839, 0.25], ["S", "4c", 0, 0.0511, 0.25], ["S", "8f", 0, 0.3751, 0.0217]], "relaxed_in": "r²SCAN", "starting_structure": "a calculated one from the Open Quantum Materials Database"}, "values": {"refractive_index_at_long_wavelengths": 3.29, "electronic_permittivity": 10.8, "refractive_index_at_589_nm": 4.56, "refractive_index_at_589_nm_by_polarisation": {"along a": 4.38, "along b": 5.39, "along c": 3.89}, "birefringence_at_long_wavelengths": 0.252, "birefringence_at_589_nm": 1.503, "abbe_number": null, "onset_of_direct_absorption_at_1_per_μm_eV": 1.74, "onset_above_band_gap_eV": 0.72, "onset_of_direct_absorption_at_10_per_μm_eV": 1.97, "direct_absorption_at_589_nm_per_μm": 27, "efficiency_of_an_ideal_solar_cell_0.5_μm_thick_by_direct_absorption_percent": 13.8}, "ground_state": {"method": "r²SCAN", "program": "dft", "energy_above_hull_meV_per_atom": 39, "magnetic_order": "none"}, "notes_on_the_results": {"notes": ["Every transition is moved up by 0.46 eV, which makes the least direct gap 1.74 eV, as in HSE06. The band gap in HSE06 is 1.02 eV, and without phonons nothing is absorbed between the two.", "The transition across r²SCAN's least direct gap, at a point near k = (0.33, 1, 0.45), is allowed: its Kane energy 2|p|²/m is 1.96 eV, as a mean over polarisations (2.3 along a, 3.1 along b and 0.44 along c). That is summed over the 2 transitions within about 0.03 eV of the lowest. Another strong transition lies only 0.07 eV higher, and isn't counted.", "The polarisations' onsets lie close together: their spread, from where one reaches 1 per μm to where all do, is 0.07 eV.", "Up to 9 eV, the mean ε₂, smoothed by 0.1 eV, has peaks of 12 at 2.3 eV, 12 at 3.3 eV and 12 at 4.3 eV.", "Light of 589 nm lies above the direct gap, so the index there is the real part of a complex one, which we haven't tested and which can change fast with the wavelength. The mean index doesn't rise from 656 nm to 486, where it is 4.34 and 3.49, so it has no Abbe number.", "Sunlight (AM1.5G) offers 46.9 mA/cm² above the band gap of 1.02 eV, of which a film 500 nm thick on a mirror, with no reflection at its front, absorbs 21.1 by direct transitions. With only the radiative loss of a perfect absorber with that gap, a film's efficiency would be 13.8%. With so indirect a gap a real film also absorbs with a phonon's help, as silicon does, and could be far more efficient.", "Spin–orbit coupling, which is left out, narrows the least direct gap by 0.13 eV, and may move the onsets by as much.", "The remaining notes are on the crystal's structure and ground state.", "At its size, the gap in r²SCAN is typically 20 to 40% too narrow, by our tests, and can be under half the real one."]}, "run_times": {"this_property": ["HSE06 single point with band energies (12 atoms, 81 k-points, bands at 8 k-points): 33 s on 16 vCPUs (AMD EPYC).", "r²SCAN single point with independent-particle optics (12 atoms, 144 k-points, 123 bands, k·p interpolation between the k-points): 74 s on 4 vCPUs (AMD EPYC).", "r²SCAN single point with independent-particle optics (12 atoms, 144 k-points, 1 k-point for the optics, 28 empty bands): 28 s on 4 vCPUs (AMD EPYC).", "Together these used 16 vCPU-minutes."]}}